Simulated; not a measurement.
{"formula": "CaMgGeO4", "space_group": "Pnma", "property": "elastic stiffness", "method": {"name": "r²SCAN, from the stresses under strains of about 1% with the atoms relaxed, at 0 K", "program": "dft", "known_error": "In our tests of r²SCAN on semiconductors and insulators without moments, the bulk modulus was typically 6% from the measured one (167 crystals), and the shear modulus 4%, mostly too high (57)."}, "notes": ["The constants are the independent ones, in Voigt's notation, with x along a and y in the plane of a and b.", "The first three moduli are a polycrystal's, as Hill's means of Reuss's and Voigt's bounds, and they give the sound speeds and the Debye temperature. The hydrostatic bulk modulus is a single crystal's, in the limit of zero pressure. The minimum conductivity is Cahill's estimate of what vibrations alone would carry in the same solid fully disordered, at high temperature, and isn't the crystal's.", "An elastically stable crystal can still have unstable vibrations.", "The remaining notes are on the crystal's structure and ground state.", "The gap in r²SCAN is typically 20 to 30% too narrow, by our tests."], "structure": {"cell": {"a": 11.241, "b": 6.379, "c": 4.993}, "sites": [["Ca", "4c", 0.2255, 0.25, 0.488], ["Mg", "4a", 0, 0, 0], ["Ge", "4c", 0.42, 0.25, 0.9214], ["O", "4c", 0.0577, 0.25, 0.7559], ["O", "4c", 0.4209, 0.25, 0.2693], ["O", "8d", 0.1474, 0.5319, 0.2645]], "relaxed_in": "r²SCAN", "starting_structure": "a calculated one from the Materials Project"}, "values": {"bulk_modulus_GPa": 105, "shear_modulus_GPa": 54.5, "young_modulus_GPa": 139, "poisson_ratio": 0.28, "elastically_stable": true, "elastic_constants_GPa": {"C11": 153, "C12": 69.6, "C13": 62.8, "C22": 168, "C23": 69.2, "C33": 232, "C44": 56.4, "C55": 57.1, "C66": 46.2}, "density_g_per_cm3": 3.73, "hydrostatic_bulk_modulus_GPa": 104, "bulk_modulus_bounds_GPa": [104, 106], "shear_modulus_bounds_GPa": [53.6, 55.4], "universal_anisotropy_index": 0.19, "bulk_over_shear_modulus": 1.92, "young_moduli_along_x_y_z_GPa": [119, 128, 194], "linear_compressibilities_along_x_y_z_per_TPa": [4.11, 3.35, 2.2], "longitudinal_sound_speed_km_per_s": 6.9, "transverse_sound_speed_km_per_s": 3.82, "mean_sound_speed_km_per_s": 4.26, "debye_temperature_K": 542, "minimum_lattice_thermal_conductivity_W_per_m_K": 1.5}, "ground_state": {"method": "r²SCAN", "program": "dft", "energy_above_hull_meV_per_atom": 0, "magnetic_order": "none"}, "run_times": {"this_property": ["r²SCAN relaxation in a fixed cell for the elastic constants, 4 runs (28 atoms, 60 k-points): from 40 s to 1.8 min (both of those: 5 steps) on 4 vCPUs (Intel Xeon), summing to 4.7 min.", "r²SCAN relaxation in a fixed cell for the elastic constants, 2 runs (28 atoms, 60 k-points): 13 s (2 steps) and 21 s (5 steps) on 16 vCPUs (AMD EPYC).", "r²SCAN relaxation in a fixed cell for the elastic constants (28 atoms, 60 k-points, 5 steps): 4 s on one H100 GPU.", "Together these used 28 vCPU-minutes and 4 s of an H100."]}}